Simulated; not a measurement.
{"formula": "Tl3Bi2PuS6", "space_group": "C2/m", "property": "effective masses", "method": {"name": "r²SCAN+rVV10 without spin–orbit coupling or phonons, as the bare bands' conductivity masses, averaged over each edge's carriers at 300 K", "program": "The DFT code and BoltzTraP2 26.3.1"}, "notes": ["A carrier's mass is the harmonic mean over directions.", "The distance to the next band is the least at one k-point, among the states within 0.1 eV of the edge.", "The moments are held in their order, which a real crystal may have lost at 300 K. Another order, even of nearly the same energy, can halve or double a heavy mass.", "Values are capped at 50 mₑ. A heavier mass is only rough, and the interpolation's noise can make it far too light.", "In reality an actinide's 5f bands are much changed by spin–orbit coupling and by correlation, which are left out, so the figures for any edge that is made of them are only a rough guide.", "The remaining notes are on the crystal's structure and ground state.", "A partly filled 5f shell has several states in r²SCAN, and a calculation can end in one that is up to 0.1 eV per atom above the lowest, with another gap and another ranking of the magnetic orders.", "r²SCAN puts the filled 5f levels of plutonium too high and the empty ones too low, so the real gap may be much wider than r²SCAN's.", "The ground state's two gaps alone don't show whether spin–orbit coupling has inverted the bands.", "With spin–orbit coupling a gap in r²SCAN+rVV10 is usually too narrow, unless the bands are inverted, so it needn't be nearer the real one than the gap without.", "r²SCAN+rVV10 can choose the wrong magnetic order, or give one to a crystal that really has none."], "caution": "Some of these results are doubtful; see the notes after them.", "values": {"electron_mass_mₑ": 0.36, "electron_masses_by_direction_mₑ": {"at 6° from [10−1]": 0.19, "along b": 0.59, "at 11° from [101]": 0.76}, "electron_density_of_states_mass_mₑ": 0.42, "effective_density_of_conduction_states_at_300_K_per_cm3": 6.8e+18, "distance_to_the_next_conduction_band_of_its_spin_eV": 0.31, "hole_mass_mₑ": "over 50", "hole_masses_by_direction_mₑ": {"along a": "over 50", "along b": "over 50", "normal to the ab plane": "over 50"}, "hole_density_of_states_mass_mₑ": 19, "effective_density_of_valence_states_at_300_K_per_cm3": 2.1e+21, "distance_to_the_next_valence_band_of_its_spin_eV": 0.16}, "structure": {"cell": {"a": 7.126, "b": 12.297, "c": 7.732, "beta": 107.88}, "sites": [["Tl", "2a", 0, 0, 0], ["Tl", "4g", 0, 0.3329, 0], ["Bi", "4h", 0, 0.1667, 0.5], ["Pu", "2d", 0, 0.5, 0.5], ["S", "4i", 0.238, 0, 0.7097], ["S", "8j", 0.235, 0.3351, 0.7079]], "relaxed_in": "r²SCAN+rVV10", "starting_structure": "a calculated one from the Alexandria database"}, "ground_state": {"method": "r²SCAN+rVV10", "program": "dft", "energy_above_hull_meV_per_atom": 1, "magnetic_order": "antiferromagnetic", "kind_of_order_is_decided_in_this_method": false}, "notes_on_the_results": {"notes": ["Spin–orbit coupling, which is left out, takes much of r²SCAN+rVV10's gap, so the real masses may be far from these, and even several times lighter.", "Holes: 110 mₑ along a, 670 along b and 1800 normal to the ab plane, with a harmonic mean of 260. Their density-of-states mass, with all bands and valleys, is 19.4 mₑ. At the edge's own wavevector, the next band of its spin lies 0.18 eV lower. Among the states within 0.1 eV of the edge, that vertical distance falls to about 0.16 eV.", "The gap of these bands, 0.68 eV, is well under HSE06's, 1.58, so a light band's mass is probably too light.", "The magnetic cell is twice as large as the crystal's primitive cell. That folds the bands, so the next band can be the same one, brought from another wavevector.", "The remaining notes are on the crystal's structure and ground state.", "The ground state's moments on plutonium are the spins alone, without the orbital moments that spin–orbit coupling brings. The real moments on plutonium, and their order, may be quite different, or they may vanish.", "The magnetic order is undecided, since the lowest states are too close to rank with confidence.", "The magnetic order is in doubt, since the runs that ranked the orders may have filled the orbitals differently."], "on_the_method": {"known_error": "We have no test on magnets or on bands as narrow as its holes', whose masses depend strongly on the functional, and whose real carriers often hop as small polarons."}}, "run_times": {"this_property": ["r²SCAN+rVV10 single point with band energies, 6 runs (24 atoms, 75 k-points, spin-polarised): from 2.2 min (bands at 154 k-points) to 8.6 min (bands at 320 k-points) on 16 vCPUs, summing to 30 min.", "BoltzTraP2, band interpolation and Boltzmann transport (24 atoms, 14 bands, 341 irreducible k-points): 29 s on 4 vCPUs (AMD EPYC).", "Together these used 8.1 vCPU-hours."]}}